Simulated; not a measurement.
{"series": "added X (1.4 per nm², or 1/8 for each (1×1) cell of the unreconstructed face), on bare Cu(110)", "what_changes": "the halogen X", "about": "These values are gathered from the members' own records, and the series may have further members that aren't given here. A pair of members is compared in the methods that have both. The methods disagree on it if two put it in opposite orders, each by more than any stated margin, and it's otherwise too close to tell if one is within that margin. Signs are counted likewise. A percentage is null where the mean size is within the margin. Agreement between methods doesn't show that they're right.", "quantities": [{"quantity": "the mean energy of 1/2 X₂(g) → X(surface), in eV", "methods_and_checks": ["r²SCAN+rVV10, on the lowest structures that a search on learned potentials and DFT's relaxations found. A mean or a change counts from the starting surface. RPBE and rev-vdW-DF2 are single points on the r²SCAN+rVV10 structures and lattice, and of those only rev-vdW-DF2 has dispersion. The cell keeps the untreated lattice, so a modified layer can be strained. Energies have no zero-point, thermal or spin–orbit terms, and none is a barrier. Against measurements, r²SCAN+rVV10 overbound atoms on metals by a mean 12% of their bonds (28% for halogens), where RPBE erred by 5%, and its shifts of levels were off by 38%. Both missed our marks."], "members": [{"member": "F", "note": "The added atoms lie on the surface, and break none of its back bonds.", "r²SCAN+rVV10": -3.47, "RPBE": -2.88, "rev-vdW-DF2": -3.14}, {"member": "Cl", "note": "The added atoms lie on the surface, and break none of its back bonds.", "r²SCAN+rVV10": -2.54, "RPBE": -1.84, "rev-vdW-DF2": -2.18}, {"member": "Br", "note": "The added atoms lie on the surface, and break none of its back bonds.", "r²SCAN+rVV10": -2.35, "RPBE": -1.63, "rev-vdW-DF2": -2.01}, {"member": "I", "note": "The added atoms lie on the surface, and break none of its back bonds.", "r²SCAN+rVV10": -2.26, "RPBE": -1.38, "rev-vdW-DF2": -1.91}], "agreement": {"margin": 0.03, "all methods": {"on_each_member's_sign": {"agree": 4, "disagree": 0}, "on_each_pair's_order": {"agree": 6, "disagree": 0}}, "RPBE against r²SCAN+rVV10": {"on_each_member's_sign": {"agree": 4, "disagree": 0}, "on_each_pair's_order": {"agree": 6, "disagree": 0}, "mean_difference": 0.723, "mean_absolute_difference_as_percent_of_the_mean_size": 27.2, "mean_absolute_difference_in_changes_between_members_as_percent_of_their_mean_size": 23.3}, "rev-vdW-DF2 against r²SCAN+rVV10": {"on_each_member's_sign": {"agree": 4, "disagree": 0}, "on_each_pair's_order": {"agree": 6, "disagree": 0}, "mean_difference": 0.345, "mean_absolute_difference_as_percent_of_the_mean_size": 13.0, "mean_absolute_difference_in_changes_between_members_as_percent_of_their_mean_size": 2.6}}}, {"quantity": "the change of the work function, in eV", "methods_and_checks": ["r²SCAN+rVV10, on the lowest structures that a search on learned potentials and DFT's relaxations found. A mean or a change counts from the starting surface. RPBE and rev-vdW-DF2 are single points on the r²SCAN+rVV10 structures and lattice, and of those only rev-vdW-DF2 has dispersion. The cell keeps the untreated lattice, so a modified layer can be strained. Energies have no zero-point, thermal or spin–orbit terms, and none is a barrier. Against measurements, r²SCAN+rVV10 overbound atoms on metals by a mean 12% of their bonds (28% for halogens), where RPBE erred by 5%, and its shifts of levels were off by 38%. Both missed our marks."], "members": [{"member": "F", "r²SCAN+rVV10": 0.5, "RPBE": 0.49, "rev-vdW-DF2": 0.49}, {"member": "Cl", "r²SCAN+rVV10": 0.47, "RPBE": 0.48, "rev-vdW-DF2": 0.44}, {"member": "Br", "r²SCAN+rVV10": 0.42, "RPBE": 0.42, "rev-vdW-DF2": 0.37}, {"member": "I", "r²SCAN+rVV10": -0.08, "RPBE": -0.06, "rev-vdW-DF2": -0.1}], "agreement": {"margin": 0.03, "all methods": {"on_each_member's_sign": {"agree": 4, "disagree": 0}, "on_each_pair's_order": {"agree": 5, "disagree": 0, "too_close_to_tell": 1}}, "RPBE against r²SCAN+rVV10": {"on_each_member's_sign": {"agree": 4, "disagree": 0}, "on_each_pair's_order": {"agree": 5, "disagree": 0, "too_close_to_tell": 1}, "mean_difference": 0.005, "mean_absolute_difference_as_percent_of_the_mean_size": 2.7, "mean_absolute_difference_in_changes_between_members_as_percent_of_their_mean_size": 5.6}, "rev-vdW-DF2 against r²SCAN+rVV10": {"on_each_member's_sign": {"agree": 4, "disagree": 0}, "on_each_pair's_order": {"agree": 5, "disagree": 0, "too_close_to_tell": 1}, "mean_difference": -0.0275, "mean_absolute_difference_as_percent_of_the_mean_size": 7.5, "mean_absolute_difference_in_changes_between_members_as_percent_of_their_mean_size": 7.3}}}, {"quantity": "the energy to take off Cu(g), in eV", "methods_and_checks": ["r²SCAN+rVV10. Each value is one local removal from the lowest structure that a search found, with ligands from within 5 Å. What stays behind was only relaxed, so a value is an upper bound, and can jump by several eV between members with the atom that was within reach and how well its hole heals. All the methods share those structures, so their agreement doesn't make such a jump a trend in etching. None has been checked against a measurement. RPBE and rev-vdW-DF2 are single points on the r²SCAN+rVV10 structures and lattice, and of those only rev-vdW-DF2 has dispersion. The cell keeps the untreated lattice, so a modified layer can be strained. Energies have no zero-point, thermal or spin–orbit terms, and none is a barrier."], "members": [{"member": "F", "note": "Bonds cut: 7 Cu–Cu and 1 Cu–F. With the rest in its lowest known form it would be 4.51 eV in r²SCAN+rVV10.", "r²SCAN+rVV10": 4.64, "RPBE": 3.43, "rev-vdW-DF2": 4.03}, {"member": "Cl", "note": "Bonds cut: 7 Cu–Cu and 1 Cu–Cl.", "r²SCAN+rVV10": 4.53, "RPBE": 3.34, "rev-vdW-DF2": 3.93}, {"member": "Br", "note": "Bonds cut: 7 Cu–Cu and 1 Cu–Br.", "r²SCAN+rVV10": 4.43, "RPBE": 3.28, "rev-vdW-DF2": 3.85}, {"member": "I", "note": "Bonds cut: 7 Cu–Cu and 1 Cu–I.", "r²SCAN+rVV10": 4.41, "RPBE": 3.16, "rev-vdW-DF2": 3.82}], "agreement": {"margin": 0.03, "all methods": {"on_each_member's_sign": {"agree": 4, "disagree": 0}, "on_each_pair's_order": {"agree": 5, "disagree": 0, "too_close_to_tell": 1}}, "RPBE against r²SCAN+rVV10": {"on_each_member's_sign": {"agree": 4, "disagree": 0}, "on_each_pair's_order": {"agree": 5, "disagree": 0, "too_close_to_tell": 1}, "mean_difference": -1.2, "mean_absolute_difference_as_percent_of_the_mean_size": 26.7, "mean_absolute_difference_in_changes_between_members_as_percent_of_their_mean_size": 40.5}, "rev-vdW-DF2 against r²SCAN+rVV10": {"on_each_member's_sign": {"agree": 4, "disagree": 0}, "on_each_pair's_order": {"agree": 5, "disagree": 0, "too_close_to_tell": 1}, "mean_difference": -0.595, "mean_absolute_difference_as_percent_of_the_mean_size": 13.2, "mean_absolute_difference_in_changes_between_members_as_percent_of_their_mean_size": 12.7}}}, {"quantity": "the energy to take off CuX(g), in eV", "methods_and_checks": ["r²SCAN+rVV10. Each value is one local removal from the lowest structure that a search found, with ligands from within 5 Å. What stays behind was only relaxed, so a value is an upper bound, and can jump by several eV between members with the atom that was within reach and how well its hole heals. All the methods share those structures, so their agreement doesn't make such a jump a trend in etching. None has been checked against a measurement. RPBE and rev-vdW-DF2 are single points on the r²SCAN+rVV10 structures and lattice, and of those only rev-vdW-DF2 has dispersion. The cell keeps the untreated lattice, so a modified layer can be strained. Energies have no zero-point, thermal or spin–orbit terms, and none is a barrier."], "members": [{"member": "F", "note": "Bonds cut: 7 Cu–Cu and 1 Cu–F. It had 1 of its 1 ligand already.", "r²SCAN+rVV10": 4.49, "RPBE": 3.01, "rev-vdW-DF2": 3.76}, {"member": "Cl", "note": "Bonds cut: 7 Cu–Cu and 1 Cu–Cl. It had 1 of its 1 ligand already.", "r²SCAN+rVV10": 4.43, "RPBE": 2.85, "rev-vdW-DF2": 3.73}, {"member": "Br", "note": "Bonds cut: 7 Cu–Cu and 2 Cu–Br. It had none of its 1 ligand, and took 1 from other atoms.", "r²SCAN+rVV10": 4.45, "RPBE": 2.84, "rev-vdW-DF2": 3.75}, {"member": "I", "note": "Bonds cut: 7 Cu–Cu and 4 Cu–I. It had none of its 1 ligand, and took 1 from other atoms.", "r²SCAN+rVV10": 4.61, "RPBE": 2.81, "rev-vdW-DF2": 3.88}], "agreement": {"margin": 0.03, "all methods": {"on_each_member's_sign": {"agree": 4, "disagree": 0}, "on_each_pair's_order": {"agree": 0, "disagree": 2, "too_close_to_tell": 4}}, "RPBE against r²SCAN+rVV10": {"on_each_member's_sign": {"agree": 4, "disagree": 0}, "on_each_pair's_order": {"agree": 2, "disagree": 2, "too_close_to_tell": 2}, "mean_difference": -1.62, "mean_absolute_difference_as_percent_of_the_mean_size": 36.0, "mean_absolute_difference_in_changes_between_members_as_percent_of_their_mean_size": 170.7}, "rev-vdW-DF2 against r²SCAN+rVV10": {"on_each_member's_sign": {"agree": 4, "disagree": 0}, "on_each_pair's_order": {"agree": 3, "disagree": 0, "too_close_to_tell": 3}, "mean_difference": -0.715, "mean_absolute_difference_as_percent_of_the_mean_size": 15.9, "mean_absolute_difference_in_changes_between_members_as_percent_of_their_mean_size": 20.7}}}]}